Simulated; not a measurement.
{"formula": "Ba3Te2O9", "space_group": "P6_3/mmc", "property": "point defect", "of": {"defect": "interstitial H"}, "method": {"name": "HSE06 supercell at one k-point, with the atoms held where r²SCAN left them after a search in PBEsol, and corrected for its size", "program": "VASP 6.6.1, with our DFT code for the band gap and the permittivities, and pydefect 0.10.1 for the correction", "known_error": "This sort of defect wasn't checked systematically, but donors' levels deeper than 0.1 eV were 0.3 eV from measured ones on average, and anion vacancies' 0.5 eV."}, "notes": ["Charges from +1 to −1 were calculated, in a supercell of 84 atoms whose images lie 10.2 Å apart. There, at one mean-value k-point, away from Γ, VASP relaxed twelve defect structures with PBEsol, and then, with r²SCAN, the best at each charge that the defect held. A relaxation stops, often at its first step in the second functional, once it is predicted to gain under 4 meV more in the first or 8 meV in the second, and that gain is counted. One that runs out of steps may have up to 50 meV left. The size correction (after Kumagai and Oba) uses a static permittivity of 15.2 to 17.3 by axis.", "VASP then ran HSE06 on four of the defect's structures and on the perfect cell, with the atoms held. Those are the states that were stable in r²SCAN or might become so, and the hybrid hasn't tested any other charge. The valence-band top is the perfect cell's highest level, moved by r²SCAN's step from its k-point to the true top, and the gap of 4.5 eV is HSE06's by our DFT code. These values leave out spin–orbit coupling, which hardly changes the ground state's gap.", "Only its likeliest places were calculated, so a lower one may have been missed. Only the nearest neighbours are listed, so longer bonds may be left out.", "The remaining notes are on the crystal's structure and ground state.", "The gap in r²SCAN is typically 20 to 30% too narrow, by our tests."], "caution": "Some of these results are doubtful; see the notes after them.", "values": {"host_band_gap_eV": 4.49, "stable_charges": [1, -1], "transition_levels": [{"charges": "+1/-1", "above_valence_band_eV": 3.21, "below_conduction_band_eV": 1.29}]}, "structure": {"cell": {"a": 5.88, "c": 14.359}, "sites": [["Ba", "2c", "1/3", "2/3", 0.25], ["Ba", "4f", "1/3", "2/3", 0.5608], ["Te", "4e", 0, 0, 0.1495], ["O", "6h", 0.8572, 0.7144, 0.25], ["O", "12k", 0.1634, 0.3268, 0.0911]], "relaxed_in": "r²SCAN", "starting_structure": "a measured one from the Crystallography Open Database"}, "ground_state": {"method": "r²SCAN", "program": "our DFT code", "energy_above_hull_meV_per_atom": 0, "magnetic_order": "none"}, "notes_on_the_results": {"notes": ["As the Fermi level rises through the gap, the defect's charge goes from +1 to −1. (+1/−1) lies 3.21 eV above the valence-band top and 1.29 eV below the conduction-band bottom. It takes more than one electron at once (negative U), and there the charge 0 lies 0.36 eV higher.", "Counting from the valence-band top, the study from r²SCAN's energies, in the same gap, has (+1/−1) at 3.25 eV.", "At a charge of +1, it has 1 O at 1.00 Å. At a charge of −1, it has 1 O at 1.03 Å.", "Not every starting structure settled in the search for a distortion that traps an electron at a charge of +1, so a lower state at a charge of 0 may have been missed. In r²SCAN the lowest state at a charge of −1 came from the proton's own structure, and lies 0.39 eV below the best from the other starting structures. From +1 to that state the H stays bonded to O, and one Te–O bond lengthens from 2.09 to 2.74 Å.", "HSE06 often makes so wide a gap too narrow, by a few tenths of an eV or, in the widest, by over 2 eV, so levels may lie further from one edge or both than is given, and one just inside the true gap may be missed."]}, "run_times": {"this_property": ["Our DFT code, HSE06 single point with band energies (28 atoms, 32 k-points, bands at 1 k-point): 1.8 min on 16 vCPUs (AMD EPYC).", "Our DFT code, r²SCAN single point with band energies (28 atoms, 50 k-points, bands at 4 k-points): 19 s on 4 vCPUs (AMD EPYC).", "Our DFT code, r²SCAN DFPT Γ-point phonons, permittivity and Born charges with their ground state (28 atoms, 32 k-points, further k-points of its own for the field's response): 91 s on 16 vCPUs (AMD EPYC).", "pydefect, finite-size charge corrections, 21 runs: 2 to 4 s each on 4 vCPUs, summing to 55 s.", "Its runs, timed or not, include those on the perfect crystal, and the semilocal search for the defect's structures."]}}